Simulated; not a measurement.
{"formula": "Zr2N2Te", "space_group": "Immm", "property": "band gap", "method": {"name": "HSE06, without phonons or spin–orbit coupling, but for the values that name the coupling", "program": "dft", "known_error": "In our tests on 150 semiconductors to which it gave 1 to 4 eV, HSE06 missed the measured gap by 0.3 eV on average, and was up to about 1 eV too narrow in ionic ones."}, "notes": ["HSE06's band edges were sought on its k-mesh, at points where the ground state's bands lie at or near their edges, and where its own levels pointed to a narrower gap. So a place that symmetry doesn't fix is usually taken from those bands, and is only rough.", "The change that spin–orbit coupling makes to the gap is from HSE06 made self-consistent with it.", "Coordinates of k are in the reciprocal axes of the conventional cell."], "caution": "The crystal's structure or ground state is in some doubt; see the notes after the results.", "values": {"band_gap_eV": 1.08, "gap_type": "indirect", "valence_top_at": "near k = (0.45, 0, 0.06)", "conduction_bottom_at": "Γ", "least_direct_gap_eV": 1.28, "least_direct_gap_at": "Γ", "band_gap_with_spin_orbit_eV": 1.08, "least_direct_gap_with_spin_orbit_eV": 1.2}, "structure": {"cell": {"a": 3.742, "b": 4.121, "c": 12.75}, "sites": [["Zr", "4i", 0, 0, 0.1831], ["N", "4j", 0.5, 0, 0.2679], ["Te", "2b", 0, 0.5, 0.5]], "relaxed_in": "r²SCAN", "starting_structure": "a calculated one from the Alexandria database"}, "ground_state": {"method": "r²SCAN", "program": "dft", "energy_above_hull_meV_per_atom": 18, "band_gap_eV": 0.69, "band_gap_with_spin_orbit_eV": 0.69, "magnetic_order": "none"}, "notes_on_the_results": {"notes": ["The remaining notes are on the crystal's structure and ground state.", "The crystal lies 18 meV per atom above another structure of this formula, one built by analogy with a form of Zr₂N₂Se, in space group P6_3/mmc."]}, "run_times": {"this_property": ["HSE06 single point with band energies, 2 runs (5 atoms): 11 s (48 k-points, bands at 1 k-point) and 19 s (147 k-points, bands at 6 k-points) on 16 vCPUs (Intel Xeon).", "HSE06+SOC single point with band energies (5 atoms, 48 k-points, bands at 1 k-point): 27 s on 16 vCPUs (Intel Xeon).", "Together these used 15 vCPU-minutes."]}}